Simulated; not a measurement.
{"formula": "C12H21NO2", "space_group": "Cc", "property": "relaxed structure and formation energy", "method": {"name": "r²SCAN+rVV10", "program": "dft", "known_error": "On molecular and organic crystals with hydrogen in our tests, none with a Hubbard U, it put 14 formation energies 0.1 eV per atom below their measured enthalpies, and made volumes 5% too small, on average. Its competing phases and elements may have used any of our builds. Put on one zero, their energies agreed within 0.13 meV per atom in nine of ten, but about one magnetic run in fifty ended in another state."}, "notes": ["The hull is built from a list of measured and predicted phases of these elements, in the same method. Most of those were relaxed by a learned potential and then loosely by DFT, which in a few left the potential's cell as it was.", "The formation energy leaves out zero-point energy, which matters with so much hydrogen.", "The cohesive energy is relative to free atoms, and not to free molecules.", "An organic compound can lie far above the hull and still keep, since its bonds change only over high barriers.", "The groups are judged by their atoms' distances, and leave out bonds to metals.", "A label such as C1 counts that element's sites, in the structure's order.", "The formation energy is relative to graphite, H₂ molecules, O₂ molecules and N₂ molecules.", "Our list of phases has no other structure of this formula, so none was compared.", "In a crystal of molecules, the gap in r²SCAN+rVV10 was typically 35 to 45% narrower than by G₀W₀ in our tests."], "structure": {"cell": {"a": 6.698, "b": 20.141, "c": 8.355, "beta": 102.48}, "sites": [["C", "4a", 0, 0.0398, 0], ["C", "4a", 0.0017, 0.1981, 0.752], ["C", "4a", 0.0628, 0.4559, 0.3432], ["C", "4a", 0.0743, 0.1393, 0.2369], ["C", "4a", 0.0805, 0.1391, 0.8624], ["C", "4a", 0.144, 0.3519, 0.1919], ["C", "4a", 0.2004, 0.38, 0.6646], ["C", "4a", 0.2286, 0.4123, 0.2976], ["C", "4a", 0.3149, 0.3205, 0.1215], ["C", "4a", 0.3836, 0.356, 0.5996], ["C", "4a", 0.4171, 0.3952, 0.4417], ["C", "4a", 0.4691, 0.1279, 0.5517], ["H", "4a", -0.012, 0.2717, 0.2201], ["H", "4a", 0.0154, 0.4116, 0.9782], ["H", "4a", 0.0519, 0.1705, 0.3382], ["H", "4a", 0.0577, 0.3684, 0.5791], ["H", "4a", 0.1003, 0.0888, 0.2838], ["H", "4a", 0.1246, 0.2144, 0.6937], ["H", "4a", 0.1299, 0.4929, 0.4343], ["H", "4a", 0.1342, 0.1015, 0.7872], ["H", "4a", 0.212, 0.154, 0.9571], ["H", "4a", 0.2107, 0.1568, 0.1983], ["H", "4a", 0.2011, 0.354, 0.7791], ["H", "4a", 0.2072, 0.4333, 0.6893], ["H", "4a", 0.2411, 0.283, 0.4689], ["H", "4a", 0.2534, 0.2772, 0.0478], ["H", "4a", 0.3007, 0.442, 0.2156], ["H", "4a", 0.3593, 0.357, 0.0385], ["H", "4a", 0.3361, 0.1109, 0.5954], ["H", "4a", 0.4246, 0.1707, 0.4718], ["H", "4a", 0.4674, 0.26, 0.324], ["H", "4a", 0.4795, 0.0175, 0.7355], ["H", "4a", 0.451, 0.0723, 0.8917], ["O", "4a", 0.0657, 0.3048, 0.2939], ["O", "4a", 0.3581, 0.2869, 0.563], ["N", "4a", 0.0618, 0.0122, 0.5433]], "relaxed_in": "r²SCAN+rVV10", "before_relaxation": {"source": "a measured one from the Crystallography Open Database", "space_group": "Cc", "cell": {"a": 6.917, "b": 20.548, "c": 8.673, "beta": 104.45}, "sites": [["C", "4a", 0, 0.0397, 0], ["C", "4a", 0.01, 0.1954, 0.761], ["C", "4a", 0.073, 0.4525, 0.336], ["C", "4a", 0.082, 0.1393, 0.228], ["C", "4a", 0.083, 0.1372, 0.869], ["C", "4a", 0.16, 0.3523, 0.191], ["C", "4a", 0.217, 0.3808, 0.654], ["C", "4a", 0.238, 0.4112, 0.297], ["C", "4a", 0.327, 0.3218, 0.13], ["C", "4a", 0.391, 0.3568, 0.593], ["C", "4a", 0.422, 0.3949, 0.441], ["C", "4a", 0.49, 0.1275, 0.548], ["H", "4a", 0.0077, 0.2778, 0.215], ["H", "4a", 0.0387, 0.4036, 0.986], ["H", "4a", 0.0674, 0.1625, 0.3196], ["H", "4a", 0.0975, 0.3729, 0.5778], ["H", "4a", 0.1135, 0.0948, 0.2584], ["H", "4a", 0.1152, 0.2082, 0.7158], ["H", "4a", 0.1308, 0.4878, 0.4042], ["H", "4a", 0.1334, 0.105, 0.8122], ["H", "4a", 0.1907, 0.1516, 0.9571], ["H", "4a", 0.1927, 0.1573, 0.1946], ["H", "4a", 0.2158, 0.3571, 0.7505], ["H", "4a", 0.2326, 0.4255, 0.6793], ["H", "4a", 0.2629, 0.283, 0.4818], ["H", "4a", 0.2795, 0.2825, 0.077], ["H", "4a", 0.295, 0.4389, 0.2325], ["H", "4a", 0.3665, 0.351, 0.0604], ["H", "4a", 0.3856, 0.1082, 0.5868], ["H", "4a", 0.4412, 0.1644, 0.4863], ["H", "4a", 0.4795, 0.2705, 0.3247], ["H", "4a", 0.4885, 0.0314, 0.7422], ["H", "4a", 0.4981, 0.0738, 0.892], ["O", "4a", 0.081, 0.3057, 0.284], ["O", "4a", 0.364, 0.2891, 0.559], ["N", "4a", 0.058, 0.0109, 0.54]]}}, "values": {"formation_energy_eV_per_atom": -0.226, "energy_above_hull_meV_per_atom": 119, "cohesive_energy_eV_per_atom": 4.45, "band_gap_eV": 5.99, "gap_is_direct": true, "least_direct_gap_eV": 5.99, "density_g_per_cm3": 1.28, "volume_Å3_per_atom": 7.64, "magnetic_order": "none", "covalent_groups_of_non_metals_per_formula_unit": {"C12H21NO2": 1}, "dimensions_of_bonding": 0, "is_polar": true, "nearest_neighbours_Å": {"H–O": 0.98, "C–H": 1.09, "C–N": 1.16, "C–O": 1.43, "C–C": 1.46}, "neighbours": {"C1": "1 N at 1.16 Å and 1 C at 1.46 Å (N–C–C 178°)", "C2, C5 and C9": "2 H at 1.09 to 1.10 Å (106 to 107° apart) and 2 C at 1.52 to 1.56 Å (C–C–C 111 to 115°)", "C3, C4, C7 and C12": "3 H at 1.09 Å and 1 C at 1.52 to 1.53 Å", "C6 and C10": "1 O at 1.43 to 1.45 Å and 3 C at 1.52 to 1.59 Å", "C8": "1 H at 1.10 Å and 3 C (1 at 1.53, 1 at 1.54 and 1 at 1.58 Å)", "C11": "4 C at 1.46 to 1.59 Å", "H1": "1 O at 0.98 Å, facing 1 O at 1.84 Å (O–H···O 173°)", "H2, H3, H4, H5, H6, H7, H8, H9, H10, H11, H12, H14, H15, H16, H17, H18, H19, H20 and H21": "1 C at 1.09 to 1.10 Å", "H13": "1 O at 0.99 Å, facing 1 O at 1.72 Å (O–H···O 159°)", "O1 and O2": "1 H at 0.98 to 0.99 Å and 1 C at 1.43 to 1.45 Å", "N": "1 C at 1.16 Å"}, "lowest_mixture_of_other_formulas": [{"formula": "CH4", "space_group": "I-43m", "share_of_atoms": 0.486, "formation_energy_eV_per_atom": -0.258, "structure_is_from": "the Materials Project"}, {"formula": "C", "share_of_atoms": 0.236}, {"formula": "NH3·H2O", "space_group": "Pbca", "share_of_atoms": 0.194, "formation_energy_eV_per_atom": -0.675}, {"formula": "H2O", "space_group": "R-3", "share_of_atoms": 0.083, "formation_energy_eV_per_atom": -1.067, "structure_is_from": "the Materials Project"}], "energy_above_that_mixture_meV_per_atom": 119}, "measured": ["Measured at 294 K: a = 6.917 Å, b = 20.548 Å, c = 8.673 Å and β = 104.45° (Journal of Organic Chemistry, 2006; COD 4021485). The relaxed volume is 7.8% smaller. In the measured cell, the relaxed fractional coordinates put every atom but H within 0.12 Å of its measured place, and every H within 0.31 Å. A measured place of H is often rough, above all where it was found with X-rays, which hardly see H and put it too near the atom that it is bonded to."], "notes_on_the_results": {"notes": ["DFT reaches this structure both by itself and after a learned potential has taken the relaxation's first steps. No distortion of lower symmetry was looked for, except any that an order of spins or orbitals brings, so the crystal may be unstable against one.", "Its volume ends 8% smaller than in the measured structure from which it began. The calculation leaves out thermal and zero-point expansion.", "The strongest bonds, judged by their lengths, form separate C₁₂H₂₁O₂N groups, and the shortest contact between those is H–O at 1.84 Å. Between atoms other than H it is O–O at 2.81 Å.", "No moments survive from a start with parallel spins.", "The band gap is direct, at Γ."]}, "run_times": {"relaxation_and_ground_state": ["The learned potential PET-MAD, first guess at the structure, which DFT may not use (72 atoms): 34 s on 4 vCPUs (Intel Xeon).", "r²SCAN+rVV10 single point, 2 runs (72 atoms, 20 k-points, spin-polarised): 18 to 20 s each on 16 vCPUs.", "r²SCAN+rVV10 relaxation, 4 runs (72 atoms): from 12 s (10 k-points, 9 steps) to 44 s (80 k-points, 2 steps) on 16 vCPUs, summing to 88 s.", "r²SCAN+rVV10 single point with band energies, 2 runs (72 atoms, 20 k-points): 8 s (bands at 15 k-points) and 20 s (bands at 64 k-points) on 16 vCPUs (AMD EPYC).", "Together these used 43 vCPU-minutes."]}}